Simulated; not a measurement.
{"formula": "Bi3TeO7", "space_group": "C222_1", "property": "orbital make-up of the electronic states", "method": {"name": "r²SCAN, with Löwdin's projections of the states", "program": "our DFT code", "known_error": "In our tests on 61 crystals, our DFT code and VASP agreed within 0.05 eV on a centre and 1 point on a share nine times in ten, but another choice of orbitals often changes a share by 10 to 60% of itself, and typically moves a centre by 0.1 eV, or by 0.3 for an early metal's d and 0.7 for a metal's p."}, "notes": ["Our DFT code projects the states on free atoms' orbitals, made orthogonal by Löwdin's method, and our own script averages over energy, so counts and shares are approximate.", "A shell's centre is the mean energy of the middle 80% of its filled states, over all its element's atoms, and its marks are the means around their 10% and 90% points. Its count includes its share of the bonds, so a formally empty shell has one too.", "What a shell has below the lowest energy that is counted, as in the 2s bands of N, O and F, is left out, so its count can be short.", "Energies are from the Fermi level, and states are counted down to −12 eV, or −17 for Bi 6s and Te 5s. A shell may have gaps between its marks, so its centre is a mean and needn't be a level. Weight in a distant band can pull a mark far out, and the centre too.", "Densities of states are of both spins, and are converged to about 5%, except beside narrow peaks and in dips. Those at the Fermi level are averaged over about 0.1 eV, so beside a steep edge they take in its tail.", "The rest of the states lies in shells that aren't named, such as most elements' outer s, or in no orbital, as between the atoms.", "These states are calculated without spin–orbit coupling, which would split Bi 6p and Te 5p."], "values": {"filled_shells": {"Bi 6s": {"electrons_per_atom": 1.8, "centre_eV": -9.65, "lower_mark_eV": -11.5, "upper_mark_eV": -2.0}, "Bi 6p": {"electrons_per_atom": 1.3, "centre_eV": -5.07, "lower_mark_eV": -6.8, "upper_mark_eV": -3.0}, "Te 5s": {"electrons_per_atom": 1.2, "centre_eV": -9.73, "lower_mark_eV": -13.0, "upper_mark_eV": -0.2}, "Te 5p": {"electrons_per_atom": 1.4, "centre_eV": -7.07, "lower_mark_eV": -9.0, "upper_mark_eV": -4.6}, "O 2p": {"electrons_per_atom": 4.9, "centre_eV": -4.19, "lower_mark_eV": -7.4, "upper_mark_eV": -2.1}}, "states_at_the_fermi_level_per_eV_per_atom": 0.14, "mean_states_per_eV_per_atom_in_ranges_from_the_fermi_level": {"−1.5 to 0 eV": 0.14, "−0.3 to 0 eV": 0.27, "0 to 0.3 eV": 0.096, "0 to 1.5 eV": 0.061}, "shares_at_the_fermi_level_percent": {"O 2p": 51, "Te 5s": 25, "Bi 6p": 10, "Te 5p": 4, "Bi 6s": 2, "the rest": 9}, "states_at_the_fermi_level_per_eV_per_atom_of_its_element": {"Bi 6s": 0.009, "Bi 6p": 0.051, "Te 5s": 0.38, "Te 5p": 0.07, "O 2p": 0.11}}, "structure": {"cell": {"a": 7.931, "b": 10.955, "c": 7.758}, "sites": [["Bi", "4a", 0.0399, 0, 0], ["Bi", "8c", 0.2386, 0.2568, 0.7559], ["Te", "4a", 0.5036, 0, 0], ["O", "4b", 0, 0.1306, 0.25], ["O", "4b", 0, 0.5515, 0.25], ["O", "4b", 0, 0.8583, 0.25], ["O", "8c", 0.1711, 0.37, 0.0429], ["O", "8c", 0.2096, 0.3831, 0.4597]], "relaxed_in": "r²SCAN", "starting_structure": "a calculated one from the Alexandria database"}, "ground_state": {"method": "r²SCAN", "program": "our DFT code", "energy_above_hull_meV_per_atom": 136, "magnetic_order": "none"}, "notes_on_the_results": {"notes": ["Within 1.5 eV of the Fermi level the density of states, per eV and atom and averaged over about 0.1 eV, is highest (0.73) at the lower end of that range. Unaveraged, it is under 0.002, as in a gap or a very light band, from about −1.19 to −0.54 eV.", "The remaining notes are on the crystal's structure and ground state.", "The ground state's Fermi level lies about 0.5 eV above a gap of about 0.7 eV, with 2 electrons between them for every 22 atoms."]}, "run_times": {"this_property": ["Our DFT code, r²SCAN single point with density of states (22 atoms, 180 k-points, 900-point k-mesh for the density of states): 94 s on 16 vCPUs (AMD EPYC)."]}}